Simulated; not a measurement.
{"subject": "Segregation of Ru in place of Ti to the (131) twin boundary of TiSi2 (C54)", "series": ["Guests in place of Ti at the (131) twin boundary of TiSi2 (C54), in which the guest changes", "Ru in place of Ti at the grain boundaries of TiSi2 (C54), in which the boundary changes"], "method": "Plane-wave PAW r²SCAN, at a cutoff of 450 eV, with no spin–orbit coupling, zero-point energy or entropy. The periodic cell has 144 sites and one guest for every 0.73 nm² of the boundary, 8.3 Å from its images. Its size is fixed, and its second boundary, whose atoms are held, is 13.7 Å away. The learned potential PET-MAD proposed forms at the boundary from 48 starts. r²SCAN relaxed 6 of those forms, mostly the likeliest to be lowest. The perfect crystal, in a cell of 96 sites, was searched likewise. Throughout, the perfect crystal included, the guest replaces one Ti atom. It may prefer another sort of site, which isn't compared here. A guest beside a vacancy wasn't tried, and a large one may lie lower there. Relaxations ran to 0.015 eV/Å, looser than the program's default, on 5 k-points with a Gaussian smearing of 0.25 eV. Each energy is a single point on 27 k-points, at a smearing of 0.15 eV, with a search for lower electronic states, extrapolated to no smearing. In those the program solves a few k-points and interpolates to the rest, which isn't its default, and the search's trials take a coarser mesh. The other cells' meshes are about as dense. The other methods are such single points on r²SCAN's lowest structures, scaled to their own volume of TiSi2: PBEsol (360 eV, lengths × 0.996) and RPBE (360 eV, lengths × 1.0114). Neighbours are an element's atoms up to 1.25 times as far as its nearest. A segregation energy is a form's energy less that of the guest's lowest form in the perfect crystal, so a negative one means that the boundary binds it. Whether the guest would dissolve or precipitate isn't tested.", "known_errors": "In our tests on 6 cases in conducting compounds, twice the area moved the lowest segregation energy by 0.03 eV on average (3% of the mean size, and at most 0.05 eV), and the change in the work of separation by 0.02 eV on average (2% of the mean size, and at most 0.03 eV). Harder searches on other potentials found a form over 0.05 eV lower, in the bulk or at the boundary, in 1 of 20 random cases, and on the faces in 1 of 20. The wider cells were of NiAl, RuAl and TiN, the searches were in those, ZrN and TaN, and neither had a silicide or an antisite.", "lab_check": "Too few measurements could be compared to pass or fail our segregation energies in conducting compounds. Against the only one, a loosely measured free energy in NiAl, r²SCAN bound the guest too strongly, by 438% of the measured size.", "clean_boundary": {"method": "r²SCAN", "crystal": "C54", "disorientation_deg": 66.71, "energy_J_m2": 0.543, "excess_volume_A": -0.03, "work_of_separation_J_m2": 3.09, "roomiest_hole_radius_A": 1.89, "roomiest_hole_radius_in_the_bulk_A": 1.74, "repeat_in_coincidence_cells": 1, "found_by": "A search of 1,175 trials on interatomic potentials, ranked by the learned PET-MAD, varied the grains' slide, the boundary's number of atoms and its repeat, at the crystal's composition. r²SCAN relaxed the lowest candidates, and this is the lowest of those that ended soundly, or the simplest that ties with it."}, "in_the_perfect_crystal": [{"form": "in place of Ti", "r²SCAN": {"site_without_the_guest": {"neighbours": "10 Si at a mean 2.67 Å and 4 Ti at a mean 3.19 Å", "Voronoi_volume_A3": 14.0}, "guest_to_neighbours_A": {"Si": [2.53, 2.53, 2.53, 2.53, 2.77, 2.77, 2.77, 2.77, 2.79, 2.8], "Ti": [3.2, 3.2, 3.21, 3.21]}, "guest_Voronoi_volume_A3": 14.1, "largest_move_of_the_host_A": 0.05, "guest_Bader_charge_e": -0.68}}], "at_the_boundary": [{"form": "in place of Ti, 1.0 Å from the plane", "such_places_per_nm2": 2.74, "r²SCAN": {"site_without_the_guest": {"neighbours": "9 Si at a mean 2.63 Å and 5 Ti at a mean 3.28 Å", "Voronoi_volume_A3": 14.2}, "guest_to_neighbours_A": {"Si": [2.43, 2.46, 2.54, 2.59, 2.6, 2.62, 2.62, 2.63, 2.7], "Ti": [3.08, 3.11, 3.22, 3.23]}, "guest_Voronoi_volume_A3": 13.3, "largest_move_of_the_host_A": 0.28, "guest_Bader_charge_e": -0.9, "segregation_energy_eV": -0.26}}, {"form": "in place of Ti, 1.8 Å from the plane (the roomiest site)", "such_places_per_nm2": 2.74, "r²SCAN": {"site_without_the_guest": {"neighbours": "10 Si at a mean 2.68 Å and 4 Ti at a mean 3.33 Å", "Voronoi_volume_A3": 14.3}, "guest_to_neighbours_A": {"Si": [2.45, 2.45, 2.48, 2.61, 2.64, 2.64, 2.68, 2.69, 2.82, 2.89], "Ti": [3.06, 3.11, 3.21]}, "guest_Voronoi_volume_A3": 13.4, "largest_move_of_the_host_A": 0.32, "guest_Bader_charge_e": -0.81, "segregation_energy_eV": -0.06}}, {"form": "in place of Ti, 0.4 Å from the plane", "such_places_per_nm2": 2.74, "r²SCAN": {"site_without_the_guest": {"neighbours": "10 Si at a mean 2.65 Å and 4 Ti at a mean 3.20 Å", "Voronoi_volume_A3": 14.0}, "guest_to_neighbours_A": {"Si": [2.5, 2.55, 2.58, 2.58, 2.61, 2.63, 2.68, 2.68, 2.78, 2.98], "Ti": [3.2, 3.21, 3.25, 3.37]}, "guest_Voronoi_volume_A3": 14.1, "largest_move_of_the_host_A": 0.11, "guest_Bader_charge_e": -0.69, "segregation_energy_eV": 0.09}}, {"form": "in place of Ti, 1.3 Å from the plane", "such_places_per_nm2": 2.74, "r²SCAN": {"site_without_the_guest": {"neighbours": "9 Si at a mean 2.62 Å and 5 Ti at a mean 3.17 Å", "Voronoi_volume_A3": 14.0}, "guest_to_neighbours_A": {"Si": [2.49, 2.49, 2.5, 2.56, 2.57, 2.66, 2.67, 2.77, 2.79], "Ti": [3.09, 3.18, 3.19, 3.23, 3.25]}, "guest_Voronoi_volume_A3": 13.8, "largest_move_of_the_host_A": 0.09, "guest_Bader_charge_e": -0.72, "segregation_energy_eV": 0.2}}, {"form": "in place of Ti, 3.2 Å from the plane", "such_places_per_nm2": 2.74, "r²SCAN": {"site_without_the_guest": {"neighbours": "10 Si at a mean 2.66 Å and 4 Ti at a mean 3.20 Å", "Voronoi_volume_A3": 14.0}, "guest_to_neighbours_A": {"Si": [2.5, 2.51, 2.54, 2.55, 2.63, 2.67, 2.69, 2.72, 2.83], "Ti": [3.15, 3.19, 3.22, 3.28]}, "guest_Voronoi_volume_A3": 14.2, "largest_move_of_the_host_A": 0.4, "guest_Bader_charge_e": -0.68, "segregation_energy_eV": 0.29}}, {"form": "in place of Ti, 3.6 Å from the plane (the tightest site)", "such_places_per_nm2": 2.74, "r²SCAN": {"site_without_the_guest": {"neighbours": "10 Si at a mean 2.66 Å and 4 Ti at a mean 3.22 Å", "Voronoi_volume_A3": 13.9}, "guest_to_neighbours_A": {"Si": [2.52, 2.52, 2.54, 2.54, 2.55, 2.66, 2.75, 2.81, 2.82, 2.89], "Ti": [3.23, 3.24, 3.25, 3.28]}, "guest_Voronoi_volume_A3": 13.9, "largest_move_of_the_host_A": 0.08, "guest_Bader_charge_e": -0.71, "segregation_energy_eV": 0.38}}], "lowest_form": {"segregation_energy_eV": {"r²SCAN": -0.26, "PBEsol": -0.24, "RPBE": -0.27}, "agreement": "The methods agree on the sign. In r²SCAN, PBEsol and RPBE the boundary binds the guest. They span 0.03 eV, or 11% of the largest."}, "cohesion": {"method": "The cell is parted at the weakest cut that was found for the clean boundary (others may be as weak) by 13 Å of vacuum, with a dipole correction, and relaxed. The change in the work of separation is the guest's energy on the faces less that in its lowest form at the boundary (Rice and Wang's measure), so a positive one strengthens it and a negative one embrittles it. This is ideal brittle parting, with no plasticity, and it matters only as far as the guest gathers there. r²SCAN relaxed 3 of the potential's forms on the faces.", "lab_check": "Too few measurements could be compared to pass or fail our changes to cohesion in conducting compounds. r²SCAN had the right sign for 0 of 2 guests that mechanical tests find to strengthen NiAl's boundaries, or for 2 of 2 with the guest left where the cut finds it. No other compound was checked.", "with_the_guest_in_its_lowest_form_on_or_just_under_either_face": {"form": "in place of Ti, 0.4 Å beneath the outermost plane of a face that ends in Si and Ti, though open to the vacuum", "r²SCAN": {"site_without_the_guest": {"neighbours": "7 Si at a mean 2.67 Å and 2 Ti at a mean 3.12 Å"}, "guest_off_that_site_A": 0.38, "guest_to_neighbours_A": {"Si": [2.43, 2.43, 2.47, 2.48, 2.51, 2.58, 2.66], "Ti": [2.82, 3.23]}, "largest_move_of_the_host_A": 0.25, "guest_Bader_charge_e": -0.85, "change_in_work_function_eV": 0.33, "segregation_energy_eV": -0.94}, "change_in_work_of_separation_eV_per_guest": {"r²SCAN": -0.68, "PBEsol": -0.6, "RPBE": -0.63}, "at_this_coverage": {"r²SCAN": {"J_m2": -0.15, "percent_of_the_clean_work": -4.8}}, "agreement": "The methods agree on the sign. In r²SCAN, PBEsol and RPBE it lowers the work of separation of the boundary. They span 0.08 eV, or 12% of the largest."}, "with_the_guest_left_where_that_cut_finds_it": {"form": "in place of Ti, 0.8 Å beneath the outermost plane of a face that ends in Si and Ti, though open to the vacuum", "r²SCAN": {"site_without_the_guest": {"neighbours": "8 Si at a mean 2.61 Å and 3 Ti at a mean 3.18 Å"}, "guest_to_neighbours_A": {"Si": [2.44, 2.47, 2.52, 2.54, 2.56, 2.57, 2.62, 2.69], "Ti": [3.03, 3.15, 3.22]}, "largest_move_of_the_host_A": 0.17, "guest_Bader_charge_e": -0.83, "change_in_work_function_eV": -0.07, "segregation_energy_eV": -0.73}, "change_in_work_of_separation_eV_per_guest": {"r²SCAN": -0.48, "PBEsol": -0.45, "RPBE": -0.41}, "at_this_coverage": {"r²SCAN": {"J_m2": -0.11, "percent_of_the_clean_work": -3.4}}, "agreement": "The methods agree on the sign. In r²SCAN, PBEsol and RPBE it lowers the work of this parting, which isn't the easiest. They span 0.07 eV, or 15% of the largest."}}, "structure": {"about": "The lowest form at the boundary, relaxed in r²SCAN, in Å, from the guest outwards. The boundary is normal to z.", "cell": [[6.264, 7.484, 0.0], [-3.506, 7.484, 0.0], [0.0, 0.0, 27.433]], "atoms": "Ru 0.00 0.00 0.00; Si 1.29 1.30 1.60; Si 2.26 0.30 -0.90; Si 0.21 -0.56 -2.46; Si -1.30 -2.10 -0.79; Si -1.18 0.96 2.10; Si -2.44 0.34 -0.87; Si -1.10 2.37 -0.05; Si 0.02 -1.55 2.13; Si 1.12 -2.45 -0.20; Ti -2.44 -1.17 1.48; Ti 2.48 -1.17 1.48; Ti 1.31 2.83 -0.81; Ti -1.03 1.76 -2.51; Si 1.40 1.42 -3.18; Si 1.30 -0.16 3.76; Ti -2.26 -1.12 -3.12; Si -1.24 -3.59 1.40; Si -3.59 1.31 1.51; Si 0.15 3.87 1.45; Ti 2.65 -1.10 -3.12; Si 3.74 0.99 2.01; Si 1.32 -3.32 -2.60; Ti 0.13 2.30 3.79; Si 3.76 2.37 -0.06; Ti -1.15 -0.57 4.35; Ti 1.20 -4.03 2.03; Ti -0.04 -4.63 -0.79; Ti 2.58 3.45 2.02; Si -1.16 -3.58 -2.99; Si -3.47 1.44 -3.13; Ti 3.82 1.75 -2.53; Si 0.23 3.94 -2.96; Si -1.04 0.26 -4.85; Si -3.59 -0.17 3.77; Ti 0.14 -2.22 -4.72; Si -2.43 -2.71 3.81; Si 2.46 -2.70 3.82; Si 0.02 -3.04 4.32; Si -2.32 1.92 4.38; Si 0.05 5.30 -0.79; Si 2.57 1.92 4.38; Si 1.41 -0.09 -5.36; Si 2.69 4.14 -2.61; Si 2.48 5.06 -0.24; Ti 3.75 -0.56 4.34; Ti 0.24 2.38 -5.41; Si -2.20 2.77 -4.81; Si 0.13 0.78 6.10; Si 2.69 2.77 -4.81; Si 3.85 0.26 -4.89; Si 1.40 4.45 4.31; Si -3.48 -0.11 -5.38; Ti 1.29 -1.69 6.07; Si -2.29 -2.63 -5.42; Si 1.41 5.93 2.11; Ti -1.25 -5.18 3.78; Si 2.58 -2.62 -5.42; Si -1.03 3.32 6.02; Si -2.31 0.44 6.61; Si -1.15 -2.08 6.67; Si 2.58 0.44 6.60; Si -1.03 -1.23 -7.07; Ti 1.52 5.24 -4.77; Ti -3.59 -1.69 6.07; Ti 1.41 2.92 6.63; Ti -1.14 -5.11 -5.41; Ti -2.20 1.25 -7.10; Si 1.58 6.87 -2.71; Ti 1.34 7.44 -0.21; Ti 2.68 1.25 -7.11; Si -2.41 -4.16 6.02; Si 0.24 0.85 -7.71; Ti 1.41 -1.62 -7.67; Ti 0.03 -4.56 6.63; Si 0.14 -3.75 -7.12; Si 1.51 3.73 -7.14; Si 0.13 -0.68 8.33; Si -0.93 3.39 -7.64; Ti -3.46 -1.63 -7.68; Ti -1.03 1.80 8.33; Si 0.23 5.40 6.67; Si -2.30 -4.10 -7.63; Si 1.32 -3.20 8.36; Si 1.41 1.41 8.92; Si -1.25 -6.70 6.10; Ti -2.31 -1.06 8.95; Ti 3.85 1.79 8.33; Ti 2.57 -1.06 8.95; Si 0.35 6.24 -7.08; Si -1.11 -3.56 8.86; Si -2.20 -0.28 -9.42; Si -3.48 1.41 8.92; Si 0.27 3.93 8.85; Si 1.51 2.25 -9.36; Si 2.70 4.28 8.36; Si 2.69 -0.29 -9.42; Ti -1.04 -2.75 -9.39; Si 0.25 -0.62 -9.92; Ti -0.93 1.86 -9.94; Si -1.13 -6.64 -7.71; Ti 0.34 4.73 -9.40; Si 1.40 -3.15 -9.96; Si 0.13 -5.23 -9.35; Si -1.02 0.23 10.76; Ti 3.96 1.86 -9.94; Si 1.50 6.80 8.33; Ti 0.08 -2.23 10.71; Si 1.39 0.03 11.09; Si -2.21 2.72 10.63; Si 2.78 4.34 -9.96; Si 2.68 2.72 10.63; Ti 0.25 2.40 11.17; Si 3.86 0.23 10.76; Si -2.37 -2.71 10.97; Si 2.51 -2.71 10.97; Si -3.50 0.03 11.09; Ti 1.50 0.72 -11.69; Si -2.22 -1.77 -11.63; Ti 1.46 5.25 10.71; Si 2.66 -1.78 -11.63; Si 0.36 3.17 -11.70; Si 1.63 6.86 -9.92; Ti -3.38 0.72 -11.69; Si -0.95 0.29 -12.26; Ti -1.13 -5.08 11.17; Ti 0.22 -2.17 -12.30; Si -1.02 -4.31 -11.69; Si -2.08 2.84 -12.19; Si 2.80 2.84 -12.19; Si 3.93 0.29 -12.26; Si -0.93 -1.08 12.96; Ti -2.13 1.30 12.92; Ti 2.75 1.30 12.92; Si 0.31 -3.79 12.92; Ti 1.60 5.31 -12.30; Si 1.69 3.69 12.92; Si 1.56 -0.89 13.44; Si 3.95 -1.08 12.96; Si 0.29 1.73 13.64; Si -3.33 -0.89 13.44; Ti -2.17 -3.27 13.47; Ti -0.79 4.21 13.47; Si -1.08 -5.75 13.64"}, "run_times": ["relaxations with the learned potential PET-MAD, which propose the guest's sites, 3 runs (96 to 144 atoms): 68 to 174 s each on 16 vCPUs (AMD EPYC, Intel Xeon).", "r²SCAN relaxation, 15 runs (96 to 144 atoms): 79 to 1,605 s each on 8 vCPUs (AMD EPYC, Intel Xeon).", "r²SCAN single point, with a search for lower electronic states, in the DFT code, 2 runs (96 atoms): 330 to 436 s each on 8 vCPUs (AMD EPYC).", "PBEsol stresses of the perfect crystal, for its lattice, in the DFT code (6 atoms): 76 s on 16 vCPUs (AMD EPYC).", "PBEsol single point, with a search for lower electronic states, in the DFT code, 2 runs (96 atoms): 211 to 216 s each on 8 vCPUs (AMD EPYC).", "RPBE stresses of the perfect crystal, for its lattice, in the DFT code (6 atoms): 59 s on 16 vCPUs (AMD EPYC).", "RPBE single point, with a search for lower electronic states, in the DFT code, 2 runs (96 atoms): 163 to 179 s each on 8 vCPUs (AMD EPYC).", "r²SCAN single point, with a search for lower electronic states, in the DFT code, 8 runs (144 atoms): 430 to 1,298 s each on 16 vCPUs (AMD EPYC, AMD EPYC 9755, Intel Xeon).", "PBEsol single point, with a search for lower electronic states, in the DFT code, 2 runs (144 atoms): 318 to 342 s each on 16 vCPUs (Intel Xeon).", "RPBE single point, with a search for lower electronic states, in the DFT code, 2 runs (144 atoms): 183 to 762 s each on 16 vCPUs (AMD EPYC, Intel Xeon).", "r²SCAN single point, with a search for lower electronic states, in the DFT code, 2 runs (144 atoms): 62 to 79 s each on one H100.", "PBEsol single point, with a search for lower electronic states, in the DFT code, 3 runs (144 atoms): 24 to 25 s each on one H100.", "RPBE single point, with a search for lower electronic states, in the DFT code, 3 runs (144 atoms): 25 to 28 s each on one H100."]}